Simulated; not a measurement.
{"series": "F going under CoSi₂(111)", "what_changes": "the coverage", "about": "These values are gathered from the members' own records, and the series may have further members that aren't given here. A pair of members is compared in the methods that have both. The methods disagree on it if two put it in opposite orders, each by more than any stated margin, and it's otherwise too close to tell if one is within that margin. Signs are counted likewise. A percentage is null where the mean size is within the margin. Agreement between methods doesn't show that they're right.", "quantities": [{"quantity": "the shallow state's energy over that on the face, in eV"}, {"quantity": "the deep state's energy over that on the face, in eV"}, {"quantity": "the barrier from the face to the shallow state, in eV", "methods_and_checks": ["Plane-wave PAW DFT in VASP 6.6.1, with its usual datasets at 450 eV. rev-vdW-DF2 made the structures, from the proposals of the learned potential PET-MAD. RPBE, BEEF-vdW and r²SCAN+rVV10 are single points on those, with all lengths scaled to each one's own lattice. The face is an ideal one, in a small cell with no other defect, and energies are electronic unless they say otherwise. The shallow zone is the first 2 to 3 Å under the face, and the deep one the next as many. The values are for one atom going under, while any others stay on the face. Our check against measurements, mostly quoted ones, had only lone atoms in pure metals, with no halogen and only two on a lattice site. It added the interstitials' zero-point energies. For the deepest H's energy against the enthalpy of solution in the bulk, in 14 cases (H), rev-vdW-DF2 was off by a mean 0.11 eV (24% of their mean size), and by 21% in the changes between them, which met our mark. The first figure is 42% in RPBE, 52% in BEEF-vdW and 23% in r²SCAN+rVV10. For the face's state against the deepest, beside the enthalpy of segregation, in 15 cases (C, S, Si and H), rev-vdW-DF2 was off by a mean 0.29 eV (23% of their mean size), and by 56% in the changes between them, which missed our mark. The first figure is 25% in RPBE, 25% in BEEF-vdW and 30% in r²SCAN+rVV10. Those on a lattice site were off by 0.70 eV (50%) and 0.75 eV (79%), against measurements that we had marked beforehand as weak. For the barriers against measured ones, most of which are of diffusion in the bulk and were set beside the inner hop's, in 15 cases (C, H, N and O), rev-vdW-DF2 was off by a mean 0.24 eV (18% of their mean size), and by 34% in the changes between them, which missed our mark. The first figure is 17% in RPBE, 19% in BEEF-vdW and 19% in r²SCAN+rVV10."], "members": [{"member": "2.0 on each nm²", "rev-vdW-DF2": 4.47, "RPBE": 4.6, "BEEF-vdW": 4.55, "r²SCAN+rVV10": 4.84}, {"member": "4.0 on each nm²", "note": "The shallow state isn't the lowest that was found. A structure with one of the film's atoms moved by over 1.5 Å lies 0.10 eV lower, in rev-vdW-DF2 on the structures' mesh, and such structures weren't sought for themselves. The deep state has a whole plane of the film shifted sideways by 0.5 Å, so its energy may depend on the slab's size. The top before the deep state has a whole plane of the film shifted sideways by 0.3 Å, so its energy may depend on the slab's size.", "rev-vdW-DF2": 4.28, "RPBE": 4.67, "BEEF-vdW": 4.52, "r²SCAN+rVV10": 4.79}], "agreement": {"margin": 0.05, "all methods": {"on_each_member's_sign": {"agree": 2, "disagree": 0}, "on_each_pair's_order": {"agree": 0, "disagree": 1}}, "RPBE against rev-vdW-DF2": {"on_each_member's_sign": {"agree": 2, "disagree": 0}, "on_each_pair's_order": {"agree": 0, "disagree": 1}, "mean_difference": 0.26, "mean_absolute_difference_as_percent_of_the_mean_size": 5.9, "mean_absolute_difference_in_changes_between_members_as_percent_of_their_mean_size": 136.8}, "BEEF-vdW against rev-vdW-DF2": {"on_each_member's_sign": {"agree": 2, "disagree": 0}, "on_each_pair's_order": {"agree": 0, "disagree": 0, "too_close_to_tell": 1}, "mean_difference": 0.16, "mean_absolute_difference_as_percent_of_the_mean_size": 3.7, "mean_absolute_difference_in_changes_between_members_as_percent_of_their_mean_size": 84.2}, "r²SCAN+rVV10 against rev-vdW-DF2": {"on_each_member's_sign": {"agree": 2, "disagree": 0}, "on_each_pair's_order": {"agree": 0, "disagree": 0, "too_close_to_tell": 1}, "mean_difference": 0.44, "mean_absolute_difference_as_percent_of_the_mean_size": 10.1, "mean_absolute_difference_in_changes_between_members_as_percent_of_their_mean_size": 73.7}}}, {"quantity": "the barrier from the shallow state to the deep state, in eV", "methods_and_checks": ["Plane-wave PAW DFT in VASP 6.6.1, with its usual datasets at 450 eV. rev-vdW-DF2 made the structures, from the proposals of the learned potential PET-MAD. RPBE, BEEF-vdW and r²SCAN+rVV10 are single points on those, with all lengths scaled to each one's own lattice. The face is an ideal one, in a small cell with no other defect, and energies are electronic unless they say otherwise. The shallow zone is the first 2 to 3 Å under the face, and the deep one the next as many. The values are for one atom going under, while any others stay on the face. Our check against measurements, mostly quoted ones, had only lone atoms in pure metals, with no halogen and only two on a lattice site. It added the interstitials' zero-point energies. For the deepest H's energy against the enthalpy of solution in the bulk, in 14 cases (H), rev-vdW-DF2 was off by a mean 0.11 eV (24% of their mean size), and by 21% in the changes between them, which met our mark. The first figure is 42% in RPBE, 52% in BEEF-vdW and 23% in r²SCAN+rVV10. For the face's state against the deepest, beside the enthalpy of segregation, in 15 cases (C, S, Si and H), rev-vdW-DF2 was off by a mean 0.29 eV (23% of their mean size), and by 56% in the changes between them, which missed our mark. The first figure is 25% in RPBE, 25% in BEEF-vdW and 30% in r²SCAN+rVV10. Those on a lattice site were off by 0.70 eV (50%) and 0.75 eV (79%), against measurements that we had marked beforehand as weak. For the barriers against measured ones, most of which are of diffusion in the bulk and were set beside the inner hop's, in 15 cases (C, H, N and O), rev-vdW-DF2 was off by a mean 0.24 eV (18% of their mean size), and by 34% in the changes between them, which missed our mark. The first figure is 17% in RPBE, 19% in BEEF-vdW and 19% in r²SCAN+rVV10."], "members": [{"member": "2.0 on each nm²", "rev-vdW-DF2": 0.59, "RPBE": 0.56, "BEEF-vdW": 0.57, "r²SCAN+rVV10": 0.66}, {"member": "4.0 on each nm²", "note": "The shallow state isn't the lowest that was found. A structure with one of the film's atoms moved by over 1.5 Å lies 0.10 eV lower, in rev-vdW-DF2 on the structures' mesh, and such structures weren't sought for themselves. The deep state has a whole plane of the film shifted sideways by 0.5 Å, so its energy may depend on the slab's size. The top before the deep state has a whole plane of the film shifted sideways by 0.3 Å, so its energy may depend on the slab's size.", "rev-vdW-DF2": 0.55, "RPBE": 0.53, "BEEF-vdW": 0.54, "r²SCAN+rVV10": 0.62}, {"member": "10.1 on each nm²", "note": "The shallow state has a whole plane of the film shifted sideways by 0.3 Å, so its energy may depend on the slab's size. The shallow state isn't the lowest that was found. A structure with one of the film's atoms moved by over 1.5 Å lies 0.30 eV lower, in rev-vdW-DF2 on the structures' mesh, and such structures weren't sought for themselves.", "rev-vdW-DF2": 0.5, "RPBE": 0.51, "BEEF-vdW": 0.49, "r²SCAN+rVV10": 0.58}], "agreement": {"margin": 0.05, "all methods": {"on_each_member's_sign": {"agree": 3, "disagree": 0}, "on_each_pair's_order": {"agree": 0, "disagree": 0, "too_close_to_tell": 3}}, "RPBE against rev-vdW-DF2": {"on_each_member's_sign": {"agree": 3, "disagree": 0}, "on_each_pair's_order": {"agree": 0, "disagree": 0, "too_close_to_tell": 3}, "mean_difference": -0.0133, "mean_absolute_difference_as_percent_of_the_mean_size": 3.7, "mean_absolute_difference_in_changes_between_members_as_percent_of_their_mean_size": 44.4}, "BEEF-vdW against rev-vdW-DF2": {"on_each_member's_sign": {"agree": 3, "disagree": 0}, "on_each_pair's_order": {"agree": 1, "disagree": 0, "too_close_to_tell": 2}, "mean_difference": -0.0133, "mean_absolute_difference_as_percent_of_the_mean_size": 2.4, "mean_absolute_difference_in_changes_between_members_as_percent_of_their_mean_size": 11.1}, "r²SCAN+rVV10 against rev-vdW-DF2": {"on_each_member's_sign": {"agree": 3, "disagree": 0}, "on_each_pair's_order": {"agree": 1, "disagree": 0, "too_close_to_tell": 2}, "mean_difference": 0.0733, "mean_absolute_difference_as_percent_of_the_mean_size": 13.4, "mean_absolute_difference_in_changes_between_members_as_percent_of_their_mean_size": 11.1}}}]}